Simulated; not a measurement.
{"formula": "ZnS", "space_group": "P6_3mc", "property": "an insulator's gap by self-consistent GW, the same whatever the starting functional", "method": {"name": "QSGW, starting from the crystal as relaxed in r²SCAN", "program": "VASP 6.6.1; our DFT code", "as_run": ["QSGW, by VASP on top of our DFT code's G₀W₀, on the structure that r²SCAN relaxed in our DFT code, without spin–orbit coupling or phonons. Starting from HSE06, the levels and orbitals are iterated in both G and the screening."], "by_quantity": ["band gap, least direct gap: QSGW"], "in_general": "Quasiparticle self-consistent GW iterates the levels and orbitals until they reproduce themselves, so it doesn't depend on the starting functional. Its screening lacks the attraction between electrons and holes and is too weak, so its gaps were 0.55 eV wider than measured ones on average over 154 crystals (Großmann and colleagues, 2025). Spin–orbit coupling and phonons, which both narrow gaps, are left out. Our DFT code calculates the first step and VASP the further cycles. Our own scripts extrapolate the first step in plane waves and k-points, add the cycles' change, corrected for their coarse mesh, and interpolate onto denser bands."}, "notes": ["QSGW, by VASP on top of our DFT code's G₀W₀, on the structure that r²SCAN relaxed in our DFT code, without spin–orbit coupling or phonons. Starting from HSE06, the levels and orbitals are iterated in both G and the screening."], "structure": {"cell": {"a": 3.806, "c": 6.245}, "sites": [["Zn", "2b", "1/3", "2/3", 0], ["S", "2b", "1/3", "2/3", 0.3743]], "relaxed_in": "r²SCAN", "starting_structure": "a measured one from the Crystallography Open Database"}, "values": {"band_gap_by_QSGW_in_eV": 4.38, "least_direct_gap_by_QSGW_in_eV": 4.38}, "notes_on_the_results": {"notes": ["Band gap by QSGW: 4.38 eV, direct, at Γ.", "Between the two edge states HSE06 gives a gap of 3.44 eV, one step of GW from it gives 4.03 and QSGW gives 4.38."], "on_the_method": {"caveats": ["The numerical error is about ±0.10 eV, its largest part from the first step's extrapolations."], "uncertainty_of_the_calculation": {"band gap": "0.1 eV"}}}, "run_times": {"this_calculation": ["Our DFT code, G₀W₀@HSE06 quasiparticle energies with their ground state, 2 runs (4 atoms, 196 bands, 100 eV screening cutoff): 3.2 min (4×4×4 k-mesh) and 8.4 min (144 k-points) on 4 vCPUs (Intel Xeon).", "Our DFT code, G₀W₀@r²SCAN quasiparticle energies with their ground state, 4 runs (4 atoms, 2×2×2 k-mesh): from 6 s (196 bands, 100 eV screening cutoff) to 8.3 min (1,449 bands, 400 eV screening cutoff) on 4 vCPUs (Intel Xeon), summing to 10 min.", "Our DFT code, r²SCAN single point with band energies (4 atoms, 144 k-points, bands at 23 k-points): 2 s on 4 vCPUs (Intel Xeon 6975P-C)."]}}